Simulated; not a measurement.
{"formula": "CaGa2O4", "space_group": "Pna2_1", "property": "the electronic and static permittivities, Born charges and optical vibrations at Γ", "method": {"name": "the dielectric response, starting from the crystal as relaxed in RPBE", "program": "our DFT code", "run_in": "RPBE", "as_run": ["Our DFT code calculated the response to a field and the vibrations at Γ by perturbation theory in RPBE, for the relaxed crystal."], "by_quantity": ["birefringence: RPBE, of the electrons alone, at long wavelengths; in size", "refractive index: RPBE, of the electrons alone, at long wavelengths"], "in_general": "Perturbation theory gives the electronic permittivity and, except in most magnets, the Born charges. Where it can't take the ground state's functional, another stands in. Harmonic vibrations give the ions' part. Against measurements, r²SCAN's electronic permittivity was typically 5% off (HSE06's 2%), at worst 31% high or 66% low, and the top frequency 3%. Across 120 crystals, r²SCAN's static permittivity was typically 4% off below 20, and 21% above. Our DFT code gives the electrons' response and force constants. A repeat uses VASP. Our own scripts take slopes where runs give only forces or Berry phases, impose symmetry and sum rules, find the modes, and apply Gonze and Lee's formulas."}, "notes": ["Our DFT code calculated the response to a field and the vibrations at Γ by perturbation theory in RPBE, for the relaxed crystal."], "values": {"electronic_permittivity": 3.48, "static_permittivity": 12.5, "refractive_index": 1.865, "birefringence": 0.046, "lowest_optical_vibration_at_Γ_in_cm⁻¹": 56, "highest_vibration_at_Γ_without_the_longitudinal_shift_in_cm⁻¹": 696, "highest_vibration_at_Γ_with_the_longitudinal_shift_in_cm⁻¹": 719}, "structure": {"cell": {"a": 10.536, "b": 8, "c": 9.376}, "sites": [["Ca", "4a", 0.1104, 0.012, 0], ["Ca", "4a", 0.1841, 0.5004, 0.0455], ["Ga", "4a", 0.0967, 0.6808, 0.6678], ["Ga", "4a", 0.1123, 0.2861, 0.6674], ["Ga", "4a", 0.1331, 0.6916, 0.3407], ["Ga", "4a", 0.1496, 0.2449, 0.3412], ["O", "4a", 0.0285, 0.4781, 0.6054], ["O", "4a", 0.0369, 0.2358, 0.8441], ["O", "4a", 0.0437, 0.1786, 0.1914], ["O", "4a", 0.0871, 0.1405, 0.5096], ["O", "4a", 0.1871, 0.6489, 0.8356], ["O", "4a", 0.2008, 0.4714, 0.3191], ["O", "4a", 0.2066, 0.7487, 0.5186], ["O", "4a", 0.2078, 0.7891, 0.1739]], "relaxed_in": "RPBE", "starting_structure": "a measured one from the Crystallography Open Database"}, "notes_on_the_results": {"notes": ["Electronic permittivity ε∞, with the ions held: 3.51 along a, 3.37 along b and 3.54 along c, with a mean of 3.48. Well below the gap and above the vibrations, the mean gives a refractive index of 1.865, and the birefringence is 0.046.", "Born charges in e, as means over directions, with their range over an element's sites: Ca +2.43 to +2.56, Ga +2.62 to +2.78, O −2.01 to −1.92.", "Static permittivity, with the ions free and the cell held: 11.6 along a, 13.3 along b and 12.5 along c, with a mean of 12.5. Of the 8.99 that the ions add to the mean, 1.01 comes from the vibration at 158 cm⁻¹ (kinetic energy 44% O, 34% Ca and 22% Ga) and 0.79 from that at 102 cm⁻¹ (42% Ga, 31% Ca and 27% O). The lowest vibration that adds 0.1 or more is at 98 cm⁻¹ (39% Ca, 32% Ga and 28% O), and adds 0.20. The polar vibrations' mean frequency, weighted by what each adds and taken over inverse squares, is 154 cm⁻¹. That leaves out those under 60 cm⁻¹, which together add only 0.06.", "Optical vibrations at Γ, without the longitudinal shift, run from 56 to 696 cm⁻¹, and number 165. The lowest one's kinetic energy is 54% Ga, 26% O and 19% Ca, and the highest one's 93% O. With the field that a long polar wave brings, the highest frequency in any direction is 719 cm⁻¹."]}, "run_times": {"this_calculation": ["Our DFT code, RPBE DFPT Γ-point phonons, permittivity and Born charges with their ground state (56 atoms, 24 k-points, further k-points of its own for the field's response): 11 min on 16 vCPUs (Intel Xeon)."]}}